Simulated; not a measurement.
{"formula": "Zn2Si2AsP3", "space_group": "C2", "property": "relaxed structure and formation energy", "method": {"name": "r²SCAN", "program": "dft", "known_error": "On compounds other than oxides and halides in our tests, it missed measured formation enthalpies by 0.06 eV per atom and volumes by 1.6% on average. Its competing phases and elements may have used one too. Put on one zero, their energies agreed within 0.13 meV per atom in nine of ten, but about one magnetic run in fifty ended in another state."}, "notes": ["A learned potential took the relaxation's first steps, and DFT finished it. No distortion of lower symmetry was looked for, except any that an order of spins or orbitals brings, so the crystal may be unstable against one.", "The hull is built from a list of measured and predicted phases of these elements, in the same method. Most of those were relaxed by a learned potential and then loosely by DFT, which in a few left the potential's cell as it was.", "A label such as P1 counts that element's sites, in the structure's order.", "The formation energy is relative to hcp Zn, diamond Si, black As (not its usual form) and black P (measured enthalpies usually start from red P or else from white P, which lies higher).", "Our list of phases has no other structure of this formula, so none was compared.", "The relaxed crystal is itself among the listed phases, one from the Materials Project.", "The gap in r²SCAN is typically 20 to 30% too narrow, by our tests."], "structure": {"cell": {"a": 11.868, "b": 5.424, "c": 5.442, "beta": 116.99}, "sites": [["Zn", "4c", 0.1287, 0, 0.8703], ["Si", "4c", 0.1268, 0.5136, 0.3822], ["As", "2a", 0, 0.2696, 0], ["P", "2b", 0, 0.7427, 0.5], ["P", "4c", 0.2499, 0.7595, 0.268]], "relaxed_in": "r²SCAN", "before_relaxation": {"source": "a calculated one from the Materials Project", "space_group": "C2", "cell": {"a": 11.965, "b": 5.476, "c": 5.49, "beta": 116.99}, "sites": [["Zn", "4c", 0.1278, 0, 0.8709], ["Si", "4c", 0.1277, 0.5142, 0.3849], ["As", "2a", 0, 0.2721, 0], ["P", "2b", 0, 0.7416, 0.5], ["P", "4c", 0.2499, 0.7583, 0.2682]]}}, "values": {"formation_energy_eV_per_atom": -0.369, "energy_above_hull_meV_per_atom": 4, "cohesive_energy_eV_per_atom": 3.53, "band_gap_eV": 1.49, "gap_is_direct": true, "least_direct_gap_eV": 1.49, "density_g_per_cm3": 3.77, "volume_Å3_per_atom": 19.51, "magnetic_order": "none", "dimensions_of_bonding": 3, "is_polar": true, "nearest_neighbours_Å": {"Si–P": 2.26, "Si–As": 2.35, "Zn–P": 2.36}, "neighbours": {"Zn": "3 P (1 at 2.36 and 2 at 2.37 Å) and 1 As at 2.44 Å [ZnP₃As tetrahedron, angles 105 to 114°]", "Si": "3 P (2 at 2.26 and 1 at 2.27 Å) and 1 As at 2.35 Å [SiP₃As tetrahedron]", "As": "2 Si at 2.35 Å and 2 Zn at 2.44 Å", "P1": "2 Si at 2.26 Å and 2 Zn at 2.36 Å", "P2": "2 Si at 2.26 and 2.27 Å and 2 Zn at 2.37 Å"}, "shortest_distances_of_other_pairs_Å": {"Zn–Si": 3.73, "Zn–Zn": 3.73, "Si–Si": 3.76}, "lowest_mixture_of_other_formulas": [{"formula": "ZnSiP2", "space_group": "I-42d", "share_of_atoms": 0.75, "formation_energy_eV_per_atom": -0.404, "structure_is_from": "the Materials Project"}, {"formula": "ZnSiAs2", "space_group": "I-42d", "share_of_atoms": 0.25, "formation_energy_eV_per_atom": -0.279, "structure_is_from": "the Materials Project"}], "energy_above_that_mixture_meV_per_atom": 4}, "notes_on_the_results": {"notes": ["Through its 1 As and 3 P, Zn shares corners with 4 Zn (Zn–P/As–Zn 104 to 107°) and 8 Si. Through its 1 As and 3 P, Si shares corners with 8 Zn and 4 Si (Si–P/As–Si 111 to 113°).", "No moments survive from a start with parallel spins.", "The band gap is direct, at Γ."]}, "run_times": {"relaxation_and_ground_state": ["The learned potential PET-MAD, first guess at the structure, which DFT may not use (8 atoms): 13 s on 4 vCPUs (AMD EPYC).", "r²SCAN single point, 2 runs (8 atoms): 11 s (60 k-points, spin-polarised) and 16 s (245 k-points) on 4 vCPUs (AMD EPYC).", "r²SCAN relaxation (8 atoms, 60 k-points, 5 steps): 10 s on 4 vCPUs (AMD EPYC).", "r²SCAN single point with band energies, 3 runs (8 atoms, 60 k-points): from 8 s (bands at 24 k-points) to 17 s (bands at 110 k-points) on 4 vCPUs (AMD EPYC), summing to 33 s.", "Together these used 5.5 vCPU-minutes."]}}